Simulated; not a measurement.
{"formula": "Fe2(C2O4)(HPO4)2·4H2O", "space_group": "P2_1/c", "property": "magnetic ordering temperature, exchange couplings and magnons", "method": {"name": "r²SCAN+U+rVV10 (U = 2.5 eV on Fe) fit to collinear orders' energies, with a classical Monte Carlo", "program": "The DFT code and UppASD 6.0.2", "known_error": "On oxides and fluorides with a U it was mostly too low, and came within a quarter of the measured ordering temperature for 7 of 9 in our first test but only 1 of 11 in a second, where it gave 0.1 to 2 times the measured one, and it was far too high for a ferromagnetic iodide."}, "notes": ["These values belong to the calculated collinear order, which may well not be the real one, and another order would have others.", "The couplings are from the energies of collinear orders, with the relaxed crystal held. 14 runs were made, in cells of up to 128 atoms. The k-meshes have 9 to 18 points.", "The model leaves out anisotropy, which can hold a collinear order against a small gain.", "The Curie–Weiss temperature is much rougher than an ordering temperature, and can have the wrong sign where couplings compete.", "A coupling's neighbours are the number of such pairs that an atom of its first site has, on average.", "With the same couplings, quantum spins S would have mean-field and Curie–Weiss temperatures (S + 1)/S times as large as these classical ones.", "With a U the couplings and magnons may still be too strong. Classical spins order too low, which can hide that in the temperature.", "The remaining notes are on the crystal's structure and ground state.", "In our tests on oxides, the gap in r²SCAN with a U missed measured ones by 0.5 eV on average, and was about as often too wide as too narrow.", "r²SCAN+U+rVV10 can choose the wrong magnetic order, or give one to a crystal that really has none."], "caution": "Some of these results are doubtful; see the notes after them.", "structure": {"cell": {"a": 8.035, "b": 6.553, "c": 12.183, "beta": 110.7}, "sites": [["Fe", "4e", 0.1768, 0.1847, 0.4046], ["H", "4e", 0.1019, 0.5703, 0.3491], ["H", "4e", 0.1711, 0.5436, 0.4901], ["H", "4e", 0.2537, 0.4962, 0.6793], ["H", "4e", 0.3489, 0.6962, 0.1819], ["H", "4e", 0.4227, 0.52, 0.6502], ["C", "4e", 0.4571, 0.6024, 0.9741], ["P", "4e", 0.1909, 0.0739, 0.674], ["O", "4e", 0.0552, 0.5748, 0.1918], ["O", "4e", 0.1041, 0.0196, 0.9135], ["O", "4e", 0.1326, 0.1538, 0.5498], ["O", "4e", 0.2284, 0.2473, 0.2601], ["O", "4e", 0.2935, 0.599, 0.9146], ["O", "4e", 0.3059, 0.9188, 0.1338], ["O", "4e", 0.3715, 0.5478, 0.2054], ["O", "4e", 0.4434, 0.2447, 0.0042]], "relaxed_in": "r²SCAN+U+rVV10 (U = 2.5 eV on Fe)", "starting_structure": "a measured one from the Crystallography Open Database"}, "values": {"neel_temperature_K": 17, "mean_field_temperature_K": 59, "curie_weiss_temperature_K": -70, "model_keeps_the_order": false, "magnon_bandwidth_meV": null, "mean_spins_with_what_they_induce_μB": {"Fe": 5.0}, "chief_couplings": [{"pair": "Fe–Fe", "distance_Å": 4.9, "neighbours": 1, "spins": "opposed", "J_meV": -1.2}, {"pair": "Fe–Fe", "distance_Å": 5.04, "neighbours": 2, "spins": "parallel", "J_meV": -0.6}, {"pair": "Fe–Fe", "distance_Å": 5.45, "neighbours": 1, "spins": "opposed", "J_meV": -10.5}, {"pair": "Fe–Fe", "distance_Å": 5.93, "neighbours": 1, "spins": "opposed", "J_meV": -0.17}, {"pair": "Fe–Fe", "distance_Å": 6.15, "neighbours": 2, "spins": "opposed", "J_meV": -2.4}, {"pair": "Fe–Fe", "distance_Å": 6.55, "neighbours": 2, "spins": "parallel", "J_meV": -0.04}]}, "ground_state": {"method": "r²SCAN+U+rVV10", "program": "dft", "energy_above_hull_meV_per_atom": 23, "magnetic_order": "antiferromagnetic"}, "notes_on_the_results": {"notes": ["They are fitted to E = −Σ J e·e over pairs of unit vectors, so a positive J favours parallel spins. There are 7 couplings, out to 6.6 Å, which take in those of longer bonds. Of the couplings, 1 is too small to tell from none, and taken as none. The fit misses the energies by 0.01 meV per spin, where those energies span 17 meV per spin.", "All of one atom's couplings add up to: Fe +15.3 meV. In such a sum each counts as positive where it favours this order. In the model, parallel spins lie 17 meV per spin above this order, with the structure held.", "Cooled in UppASD, the model ends in a spiral or canted state, 0.04 meV per spin below this order. That gain is 0.5% of the cooled state's energy. In that state the Fe–Fe pairs at 4.90 Å that are opposed in this order have a mean cosine of −0.50, and the Fe–Fe pairs at 5.04 Å that are parallel in this order have a mean cosine of +0.26.", "In a classical Monte Carlo (UppASD) the cooled state orders at 17 K, against 59 K in mean field. That state isn't the collinear order that was calculated, but is nearly level with it and has no net moment either, so its temperatures are taken for the crystal's."]}, "run_times": {"this_property": ["r²SCAN+U+rVV10 single point, 14 runs (spin-polarised): from 17 s (64 atoms, 18 k-points) to 36 s (128 atoms, 12 k-points) on 16 vCPUs (AMD EPYC), summing to 5.5 min.", "UppASD, classical Heisenberg Monte Carlo temperature scan with the model's ground state (4 spins and 18 couplings per cell, supercells of some thousands of spins): 31 s on 16 vCPUs (AMD EPYC).", "Together these used 97 vCPU-minutes."]}}